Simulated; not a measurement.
{"formula": "Rh6CuZn5", "space_group": "Immm", "property": "electric field gradients and quadrupole couplings", "method": {"name": "r²SCAN", "program": "dft", "known_error": "In our tests on 74 crystals, 83 quadrupole couplings of various elements lay typically 10% from the measured ones, and within 25% four times in five, though small ones can be far off."}, "caution": "Some of these results are doubtful; see the notes after them.", "values": {"sites": null}, "structure": {"cell": {"a": 4.214, "b": 5.953, "c": 12.639}, "sites": [["Rh", "4g", 0, 0.2484, 0], ["Rh", "8l", 0, 0.2507, 0.3339], ["Cu", "2b", 0, 0.5, 0.5], ["Zn", "2c", 0.5, 0.5, 0], ["Zn", "4i", 0, 0, 0.166], ["Zn", "4j", 0.5, 0, 0.3333]], "relaxed_in": "r²SCAN", "starting_structure": "a calculated one from the Alexandria database"}, "ground_state": {"method": "r²SCAN", "program": "dft", "energy_above_hull_meV_per_atom": 30, "magnetic_order": "none"}, "notes_on_the_results": {"notes": ["The gradients are for atoms at rest. Vzz is the tensor's principal value of largest size, in 10²¹ V/m², and η its asymmetry. C_Q is the size of eQVzz/h, for ⁶³Cu, which has spin 3/2 and Q = −220 mb (Stone, IAEA, INDC(NDS)-0833, 2021). A site's number counts its element's sites in the structure's order. None is given as a value, since a gradient at Cu didn't settle.", "The gradient at Cu didn't settle, since its Vzz of about −0.37 changes by 0.13 on a coarser mesh of k-points.", "Vzz at other sites: Rh1 −0.89, Rh2 +0.83, Zn1 +0.19, Zn2 −0.13 (with η = 0.91, so of unsure sign), Zn3 +0.08.", "At another element's site that isn't called unsure, a coarser mesh of k-points may change the gradient by up to a quarter, or by 0.04 × 10²¹ V/m² where it is small."]}, "run_times": {"this_property": ["r²SCAN single point with electric field gradients (12 atoms, 1,125 k-points): 24 s on 16 vCPUs (Intel Xeon).", "r²SCAN single point with electric field gradients (12 atoms, 540 k-points): 28 s on 4 vCPUs (AMD EPYC).", "Together these used 8.3 vCPU-minutes."]}}